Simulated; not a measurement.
{"series": "on α-cristobalite SiO₂(101) with 4.9 single silanols per nm²: MEt₃ binds at O–H and loses Et as C₂H₆", "what_changes": "the central atom M", "about": "These values are gathered from the members' own records, and the series may have further members that aren't given here. A pair of members is compared in the methods that have both. The methods disagree on it if two put it in opposite orders, each by more than any stated margin, and it's otherwise too close to tell if one is within that margin. Signs are counted likewise. A percentage is null where the mean size is within the margin. Agreement between methods doesn't show that they're right.", "quantities": [{"quantity": "the barrier from the lowest earlier minimum on the surface to the saddle, in eV", "methods_and_checks": ["Plane-wave PAW DFT on slabs in VASP 6.6.1, with no zero-point terms. A learned potential proposed the structures, r²SCAN+rVV10 converged them, and any other method is a single point on those. This sort of step missed our check against measurements. Against 4 measured apparent activation energies, of silanes with silica's OH and of water with Al–CH₃, with zero-point terms added, r²SCAN+rVV10 was off by 0.27 eV on average (31% of their mean size), and too low in 2. On the same structures the error was 0.26 eV (30%) in HSE06-D3(BJ), 0.28 eV (33%) in rev-vdW-DF2, 0.48 eV (56%) in RPBE. Of 5 differences over 0.3 eV between those cases, r²SCAN+rVV10 had the right sign in 3, and was off by 0.45 eV (55%) on average. One reference was measured in supercritical CO₂, and one is our slope through two measured rates. No barrier of a metal precursor, or on a nitride, was checked. As a rough test of energies, one molecule's ligand exchanges in r²SCAN+rVV10 released this share of a whole cycle's measured heat, which includes the film's condensation: 72% for Al₂O₃. These checks, and any counts of repeated searches, are from calculations in our DFT code, another code. On our DFT code's structures for 81 cases, VASP's barriers and energies differed from that code's by a mean 0.016 eV in r²SCAN+rVV10 (1.4% of their mean size), by 0.009 eV or less in HSE06-D3(BJ) and RPBE (under 1%), and by 0.031 eV in rev-vdW-DF2 (3%). In the 38 quickest of 64 cases that were repeated whole, r²SCAN+rVV10's values differed by a median 0.013 eV (1%). But three of those searches ended with another path or site, and had values up to fourfold, or 1.5 eV, apart. RPBE has no dispersion term, so can put a state that dispersion binds, as it does a large adsorbed molecule, far too high. The methods' agreement is therefore also counted without it. A value “on a cluster” is a hybrid's on the slab, corrected to the named method on a cluster that is cut from it, and so isn't independent of that hybrid's."], "members": [{"member": "B", "r²SCAN+rVV10": 0.97, "CCSD(T) on a cluster": 1.11, "HSE06-D3(BJ)": 0.96, "rev-vdW-DF2": 0.91, "RPBE": 1.11, "ωB97M-V on a cluster": 1.09}, {"member": "In", "r²SCAN+rVV10": 0.51, "HSE06-D3(BJ)": 0.61, "rev-vdW-DF2": 0.45, "RPBE": 0.43, "ωB97M-V on a cluster": 0.7}], "agreement": {"margin": 0.03, "all methods but CCSD(T) on a cluster and RPBE and ωB97M-V on a cluster": {"on_each_member's_sign": {"agree": 2, "disagree": 0}, "on_each_pair's_order": {"agree": 1, "disagree": 0}}, "all methods": {"on_each_member's_sign": {"agree": 2, "disagree": 0}, "on_each_pair's_order": {"agree": 1, "disagree": 0}}, "HSE06-D3(BJ) against r²SCAN+rVV10": {"on_each_member's_sign": {"agree": 2, "disagree": 0}, "on_each_pair's_order": {"agree": 1, "disagree": 0}, "mean_difference": 0.045, "mean_absolute_difference_as_percent_of_the_mean_size": 7.4, "mean_absolute_difference_in_changes_between_members_as_percent_of_their_mean_size": 23.9}, "rev-vdW-DF2 against r²SCAN+rVV10": {"on_each_member's_sign": {"agree": 2, "disagree": 0}, "on_each_pair's_order": {"agree": 1, "disagree": 0}, "mean_difference": -0.06, "mean_absolute_difference_as_percent_of_the_mean_size": 8.1, "mean_absolute_difference_in_changes_between_members_as_percent_of_their_mean_size": 0.0}, "RPBE against r²SCAN+rVV10": {"on_each_member's_sign": {"agree": 2, "disagree": 0}, "on_each_pair's_order": {"agree": 1, "disagree": 0}, "mean_difference": 0.03, "mean_absolute_difference_as_percent_of_the_mean_size": 14.9, "mean_absolute_difference_in_changes_between_members_as_percent_of_their_mean_size": 47.8}, "ωB97M-V on a cluster against r²SCAN+rVV10": {"on_each_member's_sign": {"agree": 2, "disagree": 0}, "on_each_pair's_order": {"agree": 1, "disagree": 0}, "mean_difference": 0.155, "mean_absolute_difference_as_percent_of_the_mean_size": 20.9, "mean_absolute_difference_in_changes_between_members_as_percent_of_their_mean_size": 15.2}}}, {"quantity": "the largest rise on the whole way from the reactants to the products, any desorption included, in eV", "methods_and_checks": ["Plane-wave PAW DFT on slabs in VASP 6.6.1, with no zero-point terms. A learned potential proposed the structures, r²SCAN+rVV10 converged them, and any other method is a single point on those. This sort of step missed our check against measurements. Against 4 measured apparent activation energies, of silanes with silica's OH and of water with Al–CH₃, with zero-point terms added, r²SCAN+rVV10 was off by 0.27 eV on average (31% of their mean size), and too low in 2. On the same structures the error was 0.26 eV (30%) in HSE06-D3(BJ), 0.28 eV (33%) in rev-vdW-DF2, 0.48 eV (56%) in RPBE. Of 5 differences over 0.3 eV between those cases, r²SCAN+rVV10 had the right sign in 3, and was off by 0.45 eV (55%) on average. One reference was measured in supercritical CO₂, and one is our slope through two measured rates. No barrier of a metal precursor, or on a nitride, was checked. As a rough test of energies, one molecule's ligand exchanges in r²SCAN+rVV10 released this share of a whole cycle's measured heat, which includes the film's condensation: 72% for Al₂O₃. These checks, and any counts of repeated searches, are from calculations in our DFT code, another code. On our DFT code's structures for 81 cases, VASP's barriers and energies differed from that code's by a mean 0.016 eV in r²SCAN+rVV10 (1.4% of their mean size), by 0.009 eV or less in HSE06-D3(BJ) and RPBE (under 1%), and by 0.031 eV in rev-vdW-DF2 (3%). In the 38 quickest of 64 cases that were repeated whole, r²SCAN+rVV10's values differed by a median 0.013 eV (1%). But three of those searches ended with another path or site, and had values up to fourfold, or 1.5 eV, apart. RPBE has no dispersion term, so can put a state that dispersion binds, as it does a large adsorbed molecule, far too high. The methods' agreement is therefore also counted without it. A value “on a cluster” is a hybrid's on the slab, corrected to the named method on a cluster that is cut from it, and so isn't independent of that hybrid's."], "members": [{"member": "B", "r²SCAN+rVV10": 0.97, "CCSD(T) on a cluster": 1.11, "HSE06-D3(BJ)": 0.96, "rev-vdW-DF2": 0.91, "RPBE": 1.54, "ωB97M-V on a cluster": 1.09}, {"member": "In", "r²SCAN+rVV10": 0.51, "HSE06-D3(BJ)": 0.61, "rev-vdW-DF2": 0.45, "RPBE": 0.78, "ωB97M-V on a cluster": 0.7}], "agreement": {"margin": 0.03, "all methods but CCSD(T) on a cluster and RPBE and ωB97M-V on a cluster": {"on_each_member's_sign": {"agree": 2, "disagree": 0}, "on_each_pair's_order": {"agree": 1, "disagree": 0}}, "all methods": {"on_each_member's_sign": {"agree": 2, "disagree": 0}, "on_each_pair's_order": {"agree": 1, "disagree": 0}}, "HSE06-D3(BJ) against r²SCAN+rVV10": {"on_each_member's_sign": {"agree": 2, "disagree": 0}, "on_each_pair's_order": {"agree": 1, "disagree": 0}, "mean_difference": 0.045, "mean_absolute_difference_as_percent_of_the_mean_size": 7.4, "mean_absolute_difference_in_changes_between_members_as_percent_of_their_mean_size": 23.9}, "rev-vdW-DF2 against r²SCAN+rVV10": {"on_each_member's_sign": {"agree": 2, "disagree": 0}, "on_each_pair's_order": {"agree": 1, "disagree": 0}, "mean_difference": -0.06, "mean_absolute_difference_as_percent_of_the_mean_size": 8.1, "mean_absolute_difference_in_changes_between_members_as_percent_of_their_mean_size": 0.0}, "RPBE against r²SCAN+rVV10": {"on_each_member's_sign": {"agree": 2, "disagree": 0}, "on_each_pair's_order": {"agree": 1, "disagree": 0}, "mean_difference": 0.42, "mean_absolute_difference_as_percent_of_the_mean_size": 56.8, "mean_absolute_difference_in_changes_between_members_as_percent_of_their_mean_size": 65.2}, "ωB97M-V on a cluster against r²SCAN+rVV10": {"on_each_member's_sign": {"agree": 2, "disagree": 0}, "on_each_pair's_order": {"agree": 1, "disagree": 0}, "mean_difference": 0.155, "mean_absolute_difference_as_percent_of_the_mean_size": 20.9, "mean_absolute_difference_in_changes_between_members_as_percent_of_their_mean_size": 15.2}}}, {"quantity": "the saddle's energy from the gas, in eV", "methods_and_checks": ["Plane-wave PAW DFT on slabs in VASP 6.6.1, with no zero-point terms. A learned potential proposed the structures, r²SCAN+rVV10 converged them, and any other method is a single point on those. This sort of step missed our check against measurements. Against 4 measured apparent activation energies, of silanes with silica's OH and of water with Al–CH₃, with zero-point terms added, r²SCAN+rVV10 was off by 0.27 eV on average (31% of their mean size), and too low in 2. On the same structures the error was 0.26 eV (30%) in HSE06-D3(BJ), 0.28 eV (33%) in rev-vdW-DF2, 0.48 eV (56%) in RPBE. Of 5 differences over 0.3 eV between those cases, r²SCAN+rVV10 had the right sign in 3, and was off by 0.45 eV (55%) on average. One reference was measured in supercritical CO₂, and one is our slope through two measured rates. No barrier of a metal precursor, or on a nitride, was checked. As a rough test of energies, one molecule's ligand exchanges in r²SCAN+rVV10 released this share of a whole cycle's measured heat, which includes the film's condensation: 72% for Al₂O₃. These checks, and any counts of repeated searches, are from calculations in our DFT code, another code. On our DFT code's structures for 81 cases, VASP's barriers and energies differed from that code's by a mean 0.016 eV in r²SCAN+rVV10 (1.4% of their mean size), by 0.009 eV or less in HSE06-D3(BJ) and RPBE (under 1%), and by 0.031 eV in rev-vdW-DF2 (3%). In the 38 quickest of 64 cases that were repeated whole, r²SCAN+rVV10's values differed by a median 0.013 eV (1%). But three of those searches ended with another path or site, and had values up to fourfold, or 1.5 eV, apart. RPBE has no dispersion term, so can put a state that dispersion binds, as it does a large adsorbed molecule, far too high. The methods' agreement is therefore also counted without it. A value “on a cluster” is a hybrid's on the slab, corrected to the named method on a cluster that is cut from it, and so isn't independent of that hybrid's."], "members": [{"member": "B", "r²SCAN+rVV10": 0.4, "CCSD(T) on a cluster": 0.53, "HSE06-D3(BJ)": 0.41, "rev-vdW-DF2": 0.41, "RPBE": 1.54, "ωB97M-V on a cluster": 0.51}, {"member": "In", "r²SCAN+rVV10": -0.53, "HSE06-D3(BJ)": -0.44, "rev-vdW-DF2": -0.42, "RPBE": 0.78, "ωB97M-V on a cluster": -0.38}], "agreement": {"margin": 0.03, "all methods but CCSD(T) on a cluster and RPBE and ωB97M-V on a cluster": {"on_each_member's_sign": {"agree": 2, "disagree": 0}, "on_each_pair's_order": {"agree": 1, "disagree": 0}}, "all methods": {"on_each_member's_sign": {"agree": 1, "disagree": 1}, "on_each_pair's_order": {"agree": 1, "disagree": 0}}, "HSE06-D3(BJ) against r²SCAN+rVV10": {"on_each_member's_sign": {"agree": 2, "disagree": 0}, "on_each_pair's_order": {"agree": 1, "disagree": 0}, "mean_difference": 0.05, "mean_absolute_difference_as_percent_of_the_mean_size": 10.8, "mean_absolute_difference_in_changes_between_members_as_percent_of_their_mean_size": 8.6}, "rev-vdW-DF2 against r²SCAN+rVV10": {"on_each_member's_sign": {"agree": 2, "disagree": 0}, "on_each_pair's_order": {"agree": 1, "disagree": 0}, "mean_difference": 0.06, "mean_absolute_difference_as_percent_of_the_mean_size": 12.9, "mean_absolute_difference_in_changes_between_members_as_percent_of_their_mean_size": 10.8}, "RPBE against r²SCAN+rVV10": {"on_each_member's_sign": {"agree": 1, "disagree": 1}, "on_each_pair's_order": {"agree": 1, "disagree": 0}, "mean_difference": 1.23, "mean_absolute_difference_as_percent_of_the_mean_size": 263.4, "mean_absolute_difference_in_changes_between_members_as_percent_of_their_mean_size": 18.3}, "ωB97M-V on a cluster against r²SCAN+rVV10": {"on_each_member's_sign": {"agree": 2, "disagree": 0}, "on_each_pair's_order": {"agree": 1, "disagree": 0}, "mean_difference": 0.13, "mean_absolute_difference_as_percent_of_the_mean_size": 28.0, "mean_absolute_difference_in_changes_between_members_as_percent_of_their_mean_size": 4.3}}}, {"quantity": "the adsorption energy, in eV", "methods_and_checks": ["Plane-wave PAW DFT on slabs in VASP 6.6.1, with no zero-point terms. A learned potential proposed the structures, r²SCAN+rVV10 converged them, and any other method is a single point on those. This sort of step missed our check against measurements. Against 4 measured apparent activation energies, of silanes with silica's OH and of water with Al–CH₃, with zero-point terms added, r²SCAN+rVV10 was off by 0.27 eV on average (31% of their mean size), and too low in 2. On the same structures the error was 0.26 eV (30%) in HSE06-D3(BJ), 0.28 eV (33%) in rev-vdW-DF2, 0.48 eV (56%) in RPBE. Of 5 differences over 0.3 eV between those cases, r²SCAN+rVV10 had the right sign in 3, and was off by 0.45 eV (55%) on average. One reference was measured in supercritical CO₂, and one is our slope through two measured rates. No barrier of a metal precursor, or on a nitride, was checked. As a rough test of energies, one molecule's ligand exchanges in r²SCAN+rVV10 released this share of a whole cycle's measured heat, which includes the film's condensation: 72% for Al₂O₃. These checks, and any counts of repeated searches, are from calculations in our DFT code, another code. On our DFT code's structures for 81 cases, VASP's barriers and energies differed from that code's by a mean 0.016 eV in r²SCAN+rVV10 (1.4% of their mean size), by 0.009 eV or less in HSE06-D3(BJ) and RPBE (under 1%), and by 0.031 eV in rev-vdW-DF2 (3%). In the 38 quickest of 64 cases that were repeated whole, r²SCAN+rVV10's values differed by a median 0.013 eV (1%). But three of those searches ended with another path or site, and had values up to fourfold, or 1.5 eV, apart. RPBE has no dispersion term, so can put a state that dispersion binds, as it does a large adsorbed molecule, far too high. The methods' agreement is therefore also counted without it. A value “on a cluster” is a hybrid's on the slab, corrected to the named method on a cluster that is cut from it, and so isn't independent of that hybrid's."], "members": [{"member": "B", "r²SCAN+rVV10": -0.57, "CCSD(T) on a cluster": -0.59, "HSE06-D3(BJ)": -0.55, "rev-vdW-DF2": -0.5, "RPBE": 0.44, "ωB97M-V on a cluster": -0.59}, {"member": "In", "r²SCAN+rVV10": -1.04, "HSE06-D3(BJ)": -1.05, "rev-vdW-DF2": -0.87, "RPBE": 0.35, "ωB97M-V on a cluster": -1.09}], "agreement": {"margin": 0.03, "all methods but CCSD(T) on a cluster and RPBE and ωB97M-V on a cluster": {"on_each_member's_sign": {"agree": 2, "disagree": 0}, "on_each_pair's_order": {"agree": 1, "disagree": 0}}, "all methods": {"on_each_member's_sign": {"agree": 0, "disagree": 2}, "on_each_pair's_order": {"agree": 1, "disagree": 0}}, "HSE06-D3(BJ) against r²SCAN+rVV10": {"on_each_member's_sign": {"agree": 2, "disagree": 0}, "on_each_pair's_order": {"agree": 1, "disagree": 0}, "mean_difference": 0.005, "mean_absolute_difference_as_percent_of_the_mean_size": 1.9, "mean_absolute_difference_in_changes_between_members_as_percent_of_their_mean_size": 6.4}, "rev-vdW-DF2 against r²SCAN+rVV10": {"on_each_member's_sign": {"agree": 2, "disagree": 0}, "on_each_pair's_order": {"agree": 1, "disagree": 0}, "mean_difference": 0.12, "mean_absolute_difference_as_percent_of_the_mean_size": 14.9, "mean_absolute_difference_in_changes_between_members_as_percent_of_their_mean_size": 21.3}, "RPBE against r²SCAN+rVV10": {"on_each_member's_sign": {"agree": 0, "disagree": 2}, "on_each_pair's_order": {"agree": 1, "disagree": 0}, "mean_difference": 1.2, "mean_absolute_difference_as_percent_of_the_mean_size": 149.1, "mean_absolute_difference_in_changes_between_members_as_percent_of_their_mean_size": 80.9}, "ωB97M-V on a cluster against r²SCAN+rVV10": {"on_each_member's_sign": {"agree": 2, "disagree": 0}, "on_each_pair's_order": {"agree": 1, "disagree": 0}, "mean_difference": -0.035, "mean_absolute_difference_as_percent_of_the_mean_size": 4.3, "mean_absolute_difference_in_changes_between_members_as_percent_of_their_mean_size": 6.4}}}, {"quantity": "the reaction energy, in eV", "methods_and_checks": ["Plane-wave PAW DFT on slabs in VASP 6.6.1, with no zero-point terms. A learned potential proposed the structures, r²SCAN+rVV10 converged them, and any other method is a single point on those. This sort of step missed our check against measurements. Against 4 measured apparent activation energies, of silanes with silica's OH and of water with Al–CH₃, with zero-point terms added, r²SCAN+rVV10 was off by 0.27 eV on average (31% of their mean size), and too low in 2. On the same structures the error was 0.26 eV (30%) in HSE06-D3(BJ), 0.28 eV (33%) in rev-vdW-DF2, 0.48 eV (56%) in RPBE. Of 5 differences over 0.3 eV between those cases, r²SCAN+rVV10 had the right sign in 3, and was off by 0.45 eV (55%) on average. One reference was measured in supercritical CO₂, and one is our slope through two measured rates. No barrier of a metal precursor, or on a nitride, was checked. As a rough test of energies, one molecule's ligand exchanges in r²SCAN+rVV10 released this share of a whole cycle's measured heat, which includes the film's condensation: 72% for Al₂O₃. These checks, and any counts of repeated searches, are from calculations in our DFT code, another code. On our DFT code's structures for 81 cases, VASP's barriers and energies differed from that code's by a mean 0.016 eV in r²SCAN+rVV10 (1.4% of their mean size), by 0.009 eV or less in HSE06-D3(BJ) and RPBE (under 1%), and by 0.031 eV in rev-vdW-DF2 (3%). In the 38 quickest of 64 cases that were repeated whole, r²SCAN+rVV10's values differed by a median 0.013 eV (1%). But three of those searches ended with another path or site, and had values up to fourfold, or 1.5 eV, apart. RPBE has no dispersion term, so can put a state that dispersion binds, as it does a large adsorbed molecule, far too high. The methods' agreement is therefore also counted without it. A value “on a cluster” is a hybrid's on the slab, corrected to the named method on a cluster that is cut from it, and so isn't independent of that hybrid's."], "members": [{"member": "B", "r²SCAN+rVV10": -1.69, "HSE06-D3(BJ)": -1.7, "rev-vdW-DF2": -1.62, "RPBE": -1.19}, {"member": "In", "r²SCAN+rVV10": -2.12, "HSE06-D3(BJ)": -2.02, "rev-vdW-DF2": -1.98, "RPBE": -1.16, "ωB97M-V on a cluster": -2.1}], "agreement": {"margin": 0.03, "all methods but RPBE and ωB97M-V on a cluster": {"on_each_member's_sign": {"agree": 2, "disagree": 0}, "on_each_pair's_order": {"agree": 1, "disagree": 0}}, "all methods": {"on_each_member's_sign": {"agree": 2, "disagree": 0}, "on_each_pair's_order": {"agree": 0, "disagree": 0, "too_close_to_tell": 1}}, "HSE06-D3(BJ) against r²SCAN+rVV10": {"on_each_member's_sign": {"agree": 2, "disagree": 0}, "on_each_pair's_order": {"agree": 1, "disagree": 0}, "mean_difference": 0.045, "mean_absolute_difference_as_percent_of_the_mean_size": 2.9, "mean_absolute_difference_in_changes_between_members_as_percent_of_their_mean_size": 25.6}, "rev-vdW-DF2 against r²SCAN+rVV10": {"on_each_member's_sign": {"agree": 2, "disagree": 0}, "on_each_pair's_order": {"agree": 1, "disagree": 0}, "mean_difference": 0.105, "mean_absolute_difference_as_percent_of_the_mean_size": 5.5, "mean_absolute_difference_in_changes_between_members_as_percent_of_their_mean_size": 16.3}, "RPBE against r²SCAN+rVV10": {"on_each_member's_sign": {"agree": 2, "disagree": 0}, "on_each_pair's_order": {"agree": 0, "disagree": 0, "too_close_to_tell": 1}, "mean_difference": 0.73, "mean_absolute_difference_as_percent_of_the_mean_size": 38.3, "mean_absolute_difference_in_changes_between_members_as_percent_of_their_mean_size": 107.0}}}]}